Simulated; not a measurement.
{"formula": "CuAgSn", "space_group": "F-43m", "property": "orbital make-up of the electronic states", "method": {"name": "r²SCAN, with Löwdin's projections of the states", "program": "our DFT code", "known_error": "In our tests on 61 crystals, our DFT code and VASP agreed within 0.05 eV on a centre and 1 point on a share nine times in ten, but another choice of orbitals often changes a share by 10 to 60% of itself, and typically moves a centre by 0.1 eV, or by 0.3 for an early metal's d and 0.7 for a metal's p."}, "notes": ["Our DFT code projects the states on free atoms' orbitals, made orthogonal by Löwdin's method, and our own script averages over energy, so counts and shares are approximate.", "A shell's centre is the mean energy of the middle 80% of its filled states, over all its element's atoms, and its marks are the means around their 10% and 90% points. Its count includes its share of the bonds, so a formally empty shell has one too.", "Energies are from the Fermi level, and states are counted down to −12 eV, or −17 for Sn 5s and Sn 5p. A shell may have gaps between its marks, so its centre is a mean and needn't be a level. Weight in a distant band can pull a mark far out, and the centre too.", "Densities of states are of both spins, and are converged to about 5%, except beside narrow peaks and in dips. Those at the Fermi level are averaged over about 0.1 eV, so beside a steep edge they take in its tail.", "The rest of the states lies in shells that aren't named, such as most elements' outer s, or in no orbital, as between the atoms. Most metals' empty p shells aren't projected on, so their neighbours' counts and shares take in part of that weight.", "These states are calculated without spin–orbit coupling, which would split Sn 5p.", "The remaining notes are on the crystal's structure and ground state.", "r²SCAN puts grey tin, the reference for Sn, about 0.1 eV per atom too far below white tin, the metal (against the real difference in Mehl et al., arXiv:2010.07168). So a metal's formation energy can be about 0.1 eV too high for each Sn atom, as our fit to measured intermetallics also finds, with a wide scatter. That changes its energy above the hull only where elemental Sn is a competing phase."], "structure": {"cell": {"a": 6.124}, "sites": [["Cu", "4a", 0, 0, 0], ["Ag", "4c", 0.25, 0.25, 0.25], ["Sn", "4d", 0.75, 0.75, 0.75]], "relaxed_in": "r²SCAN", "starting_structure": "a calculated one from the Open Quantum Materials Database"}, "values": {"filled_shells": {"Cu 3d": {"electrons_per_atom": 9.7, "centre_eV": -3.24, "lower_mark_eV": -4.5, "upper_mark_eV": -2.5}, "Ag 4d": {"electrons_per_atom": 9.8, "centre_eV": -4.95, "lower_mark_eV": -5.7, "upper_mark_eV": -3.2}, "Sn 5s": {"electrons_per_atom": 1.6, "centre_eV": -7.3, "lower_mark_eV": -9.2, "upper_mark_eV": -1.9}, "Sn 5p": {"electrons_per_atom": 3.0, "centre_eV": -2.99, "lower_mark_eV": -5.8, "upper_mark_eV": -0.5}}, "states_at_the_fermi_level_per_eV_per_atom": 0.34, "mean_states_per_eV_per_atom_in_ranges_from_the_fermi_level": {"−1.5 to 0 eV": 0.41, "−0.3 to 0 eV": 0.36, "0 to 0.3 eV": 0.34, "0 to 1.5 eV": 0.3}, "shares_at_the_fermi_level_percent": {"Sn 5p": 59, "Cu 3d": 9, "Ag 4d": 7, "Sn 5s": 6, "the rest": 18}, "states_at_the_fermi_level_per_eV_per_atom_of_its_element": {"Cu 3d": 0.095, "Ag 4d": 0.073, "Sn 5s": 0.062, "Sn 5p": 0.61}}, "ground_state": {"method": "r²SCAN", "program": "our DFT code", "energy_above_hull_meV_per_atom": 86, "magnetic_order": "none"}, "notes_on_the_results": {"notes": ["Within 1.5 eV of the Fermi level the density of states, per eV and atom and averaged over about 0.1 eV, is highest (0.46) at −1.40 eV. Within 1.5 eV of the Fermi level it is lowest (0.27) at +1.15 eV."]}, "run_times": {"this_property": ["Our DFT code, r²SCAN single point with density of states (3 atoms, 10×10×10 k-mesh, 19×19×19 k-mesh for the density of states): 20 s on 4 vCPUs (AMD EPYC)."]}}